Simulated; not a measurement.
{"formula": "SiO2", "space_group": "P4_12_12", "property": "lattice thermal conductivity", "of": {"temperature_K": 300}, "method": {"name": "the phonons' Boltzmann equation with three-phonon, four-phonon and isotope scattering, and wave-like tunnelling between branches, on forces from r²SCAN", "program": "The DFT code, and phono3py 4.13, with our own scripts for the force constants, the four-phonon rates and the isotopes' scattering", "known_error": "In our test of r²SCAN near 300 K on 44 crystals that are bonded in three dimensions, it lay typically 13% above single crystals' measured values and 50% above polycrystals', and one in ten was off by a factor of 2. Our first tests had four-phonon rates from the quartic constants alone. With this record's method, on r²SCAN's or r²SCAN+rVV10's forces from the DFT code, 68 crystals' conductivities near 300 K lay a median of 12% above their measured values, and missed them by a factor of 1.3 on average. Most of those have no molecular ion."}, "notes": ["The conductivity is a mean over directions, for the perfect lattice as it is at 0 K, whether or not that survives to this temperature.", "The force constants were fitted to the forces in 118 randomly displaced supercells, with Born charges found by perturbation theory with r²SCAN.", "The strongest bonds set the cubic forces' share, which says little of a loosely held atom.", "The carriers' medians are weighted by the heat that each mode carries, and that of the free path needn't be the product of the other two. These medians follow whichever modes still carry the heat, so more scattering can raise them.", "Branches are counted from the lowest at each wavevector.", "The phonons' mesh has 847 wavevectors, and a listed mode's share of the heat is that of all its equivalent wavevectors together. The modes nearest Γ also stand for the longer waves that the mesh misses, so their shares, and those of the lowest frequencies, depend on the mesh.", "Tunnelling between branches is in the conductivity, and is left out of the shares of the heat and of the medians.", "The grains' walls are taken to scatter every phonon. The values by axis within one grain have the bulk crystal's tunnelling.", "Wavevectors q are in the reciprocal axes of the conventional cell.", "The remaining notes are on the crystal's structure and ground state.", "A real form can lie above another if it is made at high pressure or temperature. DFT can also misrank two forms, as r²SCAN puts rutile above anatase, and hcp Co above bcc.", "The gap in r²SCAN is typically 20 to 30% too narrow, by our tests."], "caution": "The crystal's structure or ground state is in some doubt; see the notes after the results.", "structure": {"cell": {"a": 4.982, "c": 6.921}, "sites": [["Si", "4a", 0.1979, 0.1979, 0], ["O", "8b", 0.1086, 0.7617, 0.4311]], "relaxed_in": "r²SCAN", "starting_structure": "a calculated one from the Materials Project"}, "values": {"conductivity_W_per_m_K": 8.1, "conductivity_by_axis_W_per_m_K": {"a": 7.9, "b": 7.9, "c": 8.6}, "isotopically_pure_conductivity_W_per_m_K": 8.1, "conductivity_in_100_nm_grains_W_per_m_K": 7.0, "conductivity_by_axis_within_one_100_nm_grain_W_per_m_K": {"a": 6.8, "b": 6.8, "c": 7.4}, "frequency_below_which_heat_is_carried_in_100_nm_grains_cm-1": {"50%": 104, "90%": 417}, "percent_of_heat_by_the_lowest_three_branches_in_100_nm_grains": 51, "lattice_thermal_diffusivity_mm2_per_s": 4.7, "isochoric_heat_capacity_MJ_per_m3_K": 1.71, "heat_carriers": {"median_free_path_nm": null, "median_speed_km_per_s": 4.4, "median_lifetime_ps": null, "percent_of_heat_capacity_that_carries_half_the_heat": null}, "frequency_below_which_heat_is_carried_cm-1": {"50%": 90, "90%": 382}, "percent_of_heat_by_frequency_cm-1": {"0 to 100": 53, "100 to 200": 21, "200 to 300": 11, "300 to 400": 5, "400 to 500": 3, "500 to 600": 3, "over 600": 4}, "percent_of_heat_by_branch": {"1": 16, "2": 19, "3": 21, "4": 9, "5": 5, "6": 4, "7 to 36": 26}, "modes_that_carry_the_most_heat": [{"branch": 1, "at": "q = (1/11, 0, 0)", "equivalent_wavevectors": 4, "frequency_cm-1": 21, "speed_km_per_s": 3.3, "lifetime_ps": null, "percent_of_heat": null}, {"branch": 3, "at": "q = (1/11, 0, 0)", "equivalent_wavevectors": 4, "frequency_cm-1": 34, "speed_km_per_s": 5.5, "lifetime_ps": null, "percent_of_heat": null}, {"branch": 3, "at": "q = (1/11, 0, 1/7)", "equivalent_wavevectors": 8, "frequency_cm-1": 59, "speed_km_per_s": 6.4, "lifetime_ps": null, "percent_of_heat": null}, {"branch": 3, "at": "q = (1/11, 1/11, 0)", "equivalent_wavevectors": 4, "frequency_cm-1": 42, "speed_km_per_s": 4.8, "lifetime_ps": null, "percent_of_heat": null}, {"branch": 3, "at": "q = (1/11, 1/11, 1/7)", "equivalent_wavevectors": 8, "frequency_cm-1": 49, "speed_km_per_s": 4.8, "lifetime_ps": null, "percent_of_heat": null}, {"branch": 2, "at": "q = (2/11, 1/11, 2/7)", "equivalent_wavevectors": 16, "frequency_cm-1": 64, "speed_km_per_s": 5.9, "lifetime_ps": null, "percent_of_heat": null}, {"branch": 3, "at": "q = (0, 0, 1/7)", "equivalent_wavevectors": 2, "frequency_cm-1": 40, "speed_km_per_s": 5.8, "lifetime_ps": null, "percent_of_heat": null}, {"branch": 3, "at": "q = (2/11, 1/11, 1/7)", "equivalent_wavevectors": 16, "frequency_cm-1": 72, "speed_km_per_s": 6.6, "lifetime_ps": null, "percent_of_heat": null}], "heat_capacity_weighted_anharmonic_linewidth_percent_of_frequency": 2.7, "cubic_forces_at_classical_thermal_displacements_percent_of_harmonic": 12, "four_phonon_percent_of_heat_carrying_phonons_scattering": 9, "tunnelling_percent_of_conductivity": 8}, "measured": ["Measured: thermal conductivity 6 W/(m K) (α-cristobalite, 298 K, approximate value).", "Measured: thermal conductivity 6.15 W/(m K) (low cristobalite, 298 K).", "Measured: thermal conductivity 6.15 W/(m K) (powder, 295 K)."], "ground_state": {"method": "r²SCAN", "program": "dft", "energy_above_hull_meV_per_atom": 7, "magnetic_order": "none"}, "notes_on_the_results": {"notes": ["The isotopes' scattering is by Tamura's formula, with each atom's density of modes from our own sum over 27,777 wavevectors, in place of phono3py's widths.", "The four-phonon rates are our own sum of the golden rule. Beside the quartic constants, their amplitude has the cubic ones in second order, which cancel much of the quartic term where stiff bonds swing.", "Resonances, which the three-phonon rates already count, are subtracted from the four-phonon ones, and a rate that then falls below zero is set to zero.", "In a piezoelectric crystal single modes' lifetimes are sensitive to the dynamical quadrupoles, which are left out. So the listed modes have no lifetimes or shares of the heat, and only the speed is given for the carriers.", "The conductivity would be 11% higher without four-phonon scattering, and 4% lower in the relaxation-time approximation.", "Our own correction for the longest sound waves, which phono3py's mesh samples poorly, gives 5% of the conductivity.", "Tunnelling isn't calculated again for the mean values without four-phonon scattering, with one isotope of each element and in grains, but is held at 0.65 W/(m K).", "By the fitted force constants, the lowest optical mode at Γ is 46 cm⁻¹, moving the atoms mostly perpendicular to c, with 98% of its kinetic energy on O; and the lowest mode of the waves that double the cell, at M, is 38 cm⁻¹, with 76% of its kinetic energy on O and 24% on Si. Under 40 cm⁻¹ the fit can be off by tens of cm⁻¹, and can hide a weak instability.", "A separate calculation of its harmonic spectrum, by frozen waves, found no imaginary mode at its own wavevectors.", "The remaining notes are on the crystal's structure and ground state.", "The crystal's relaxation began in space group P2_12_12_1 with 24 atoms in the primitive cell, and ended within 0.03 Å of the higher symmetry of space group P4_12_12.", "The crystal lies 7 meV per atom above another structure of this formula, a measured one (COD 9005017) in space group P3_221."]}, "run_times": {"this_property": ["Drawing of randomly displaced supercells: 2 s on 4 vCPUs (AMD EPYC).", "r²SCAN single point, 78 runs: from 8 s (36 atoms, 6 k-points) to 24 s (48 atoms, 2×2×2 k-mesh) on 4 vCPUs (AMD EPYC), summing to 18 min.", "r²SCAN single point, 44 runs (60 atoms): from 6 s (6 k-points) to 14 s (2×2×2 k-mesh) on 16 vCPUs, summing to 6.4 min.", "r²SCAN DFPT permittivity and Born charges with their ground state (12 atoms, 64 k-points, further k-points of its own for the field's response): 7 s on 16 vCPUs (AMD EPYC).", "phono3py and our own script, phonon Boltzmann transport with three-phonon scattering and randomly sampled four-phonon processes, after a fit of force constants to given forces (12 atoms, 847 three-phonon q-points): 11 min on 16 vCPUs (AMD EPYC).", "Together these used 5.8 vCPU-hours."]}}